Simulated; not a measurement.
{"subject": "Diffusion of one Hf adatom on Co(10-10)", "series": ["Adatoms on Co(10-10), in which the adatom changes", "Hf adatoms on metals' hcp (10-10) faces, in which the substrate's metal changes"], "substrate": "The cell has Co₆₄ and one adatom, in 10.06 × 8.18 Å at 90°, and is 23.1 Å high. It was cut from the hcp crystal (a = 2.516 Å in RPBE, and r²SCAN+rVV10's c/a of 1.626), with close-packed rows along x, and its lowest 24 atoms are held. In RPBE the slab's moments of over 0.3 μB are all parallel. The clean slab was relaxed in each semilocal method, also from one random shake, which found nothing lower by over 0.02 eV. No other reconstruction was tried, whatever the real face does.", "method": {"RPBE": "Plane-wave PAW in the DFT code, with a cutoff of 420 eV (the middle of a smooth one), 3 × 4 k-points shifted off Γ, Gaussian smearing of 0.15 eV extrapolated to zero, and a dipole correction. Spin is collinear, with a free moment. Each site and saddle is converged to 0.03 eV/Å on DFT's own forces, and each saddle's DFT curvature along its path is negative or nearly zero, unless a doubt says otherwise. Forces had an SCF tolerance of 1e-6 eV an atom, which is looser than the default. Each energy had the default, and the program's search for lower electronic states. In a magnetic slab that search keeps the order of the slab's moments.", "r²SCAN+rVV10": "Converged in the same way at its own lattice constant (-2.1%), with a cutoff of 510 eV. Its points began at RPBE's, and it had no search of its own for other sites or paths.", "search": "The learned potential PET-OMat-S v1.0.0, corrected to this case's 46 RPBE points, proposed the structures. From 8 unlike places it found 3 sites and traced 3 paths between sites, and 5 exchanges with one surface atom, of which DFT followed the lowest if it came within about 0.6 eV of the hops. Every energy here is DFT's, but which sites a saddle joins, and the stability of each point in other directions, rest on that corrected potential.", "left_out": "The energies have no zero-point or thermal part, and no spin–orbit coupling. The cell is neutral, and the surface has no defects but those named."}, "known_errors": ["Against 87 measured barriers on flat faces, mostly of metals, r²SCAN+rVV10's median error is 26% (0.08 eV), more often too high than too low, which misses our mark of 20%. Between cases that share an adatom or a substrate and differ by over 0.1 eV, it has the right order in 169 of 186 pairs, with a mean error of 47% of the mean difference. The measurements have errors too, and those of different laboratories sometimes differ severalfold. On the 67 that all three have, the median errors are 25% in r²SCAN+rVV10, 26% in PBEsol and 19% in RPBE.", "Against 26 measured adsorption energies of metal atoms, nearly all on metals, r²SCAN+rVV10's median error is 26% (0.53 eV; always guessing the measured median gives 15%), and it binds too strongly in 21. That misses our mark of 10%.", "A harder search from other starts, begun on another potential, was made for 24 random cases of this sort. It changed none of 31 barriers by over 0.03 eV, and 2 more had a value in only one of the searches. Rearranged structures are only met by chance, and it met one over 0.1 eV below the usual search's lowest in 1 of those cases. In one its lowest site was 1.6 eV (20%) higher.", "In 15 random cases on flat metals, two more layers with a finer k-mesh and more vacuum changed barriers by a mean of 0.01 eV (2% of their mean size) and at most 0.03 eV, and adsorption energies by a mean of 0.04 eV (1% or less of their mean size) and at most 0.14 eV. In 1 case the larger cell gave no barrier. In one more the two cells' lowest sites were unlike structures, 2.8 eV apart.", "In 11 random cases on flat metals, a wider cell changed barriers by a mean of 0.01 eV (3% of their mean size) and at most 0.07 eV, and adsorption energies by a mean of 0.04 eV (1% of their mean size) and at most 0.11 eV. In one more the two cells' lowest sites were unlike structures, 1.1 eV apart."], "meanings": "An adsorption energy is from the clean slab and the free atom, and is negative where the atom binds. A barrier for hopping is the highest saddle on the lowest route that was found from the adatom's lowest site to a copy of it, less that site's energy. A structure counts as rearranged, and not as a site, if an atom of the slab has left its place, or if the adatom lies over 2 Å below where it would touch the slab from above (by covalent radii). In an exchange the adatom takes a surface atom's place, and that atom becomes the adatom. Its barrier also counts from the lowest site.", "doubts": ["Some of these results are doubtful; see the notes after them."], "energies_eV": {"barrier for hopping, in the easiest direction": {"RPBE": 0.074, "r²SCAN+rVV10": 0.058}, "barrier for hopping, in any other direction": {"RPBE": 1.193, "r²SCAN+rVV10": 1.328}, "barrier for exchange with a surface atom": {"RPBE": 1.114, "r²SCAN+rVV10": 1.116}, "adsorption energy": {"RPBE": -6.031, "r²SCAN+rVV10": -6.697}}, "rates_per_second": {"about": "At 25, 100, 250 and 400 °C, for crossing one copy of that saddle from the site that its barrier counts from, by transition-state theory with no tunnelling or recrossing. Every method takes RPBE's prefactors, which treat the adatom alone, on a held slab, as a quantum harmonic oscillator. The prefactors haven't been checked against measurements, and an error of 0.1 eV in a barrier changes a rate 49-fold at 25 °C and 5.6-fold at 400 °C.", "hopping, in the easiest direction": {"prefactor": "1.5e12, 1.5e12, 1.5e12, 1.5e12 (from vibrations of 1.4, 1.6 and 4.4 THz at the site, and 1.5 and 4.5 THz across the saddle)", "RPBE": "8.5e10, 1.5e11, 2.9e11, 4.2e11", "r²SCAN+rVV10": "1.6e11, 2.5e11, 4.2e11, 5.6e11"}, "hopping, in any other direction": {"prefactor": "1.2e12, 1.2e12, 1.2e12, 1.2e12 (from vibrations of 1.4, 1.6 and 4.4 THz at the site, and 1.9 and 4.6 THz across the saddle)", "RPBE": "8.1e-9, 9.2e-5, 3.8e0, 1.4e3", "r²SCAN+rVV10": "4.3e-11, 1.4e-6, 1.9e-1, 1.4e2"}, "exchange with a surface atom": {"prefactor": "1.5e12, 1.5e12, 1.5e12, 1.5e12 (assumed to be that for hopping in the easiest direction, so these rates may be tenfold off or more)", "RPBE": "2.2e-7, 1.4e-3, 2.8e1, 6.9e3", "r²SCAN+rVV10": "2.1e-7, 1.3e-3, 2.7e1, 6.7e3"}}, "routes_in_RPBE": {"barrier for hopping, in the easiest direction": "The route runs along the close-packed rows. On the corrected potential the route has 2 moves, of 1.2 and 1.3 Å, and advances by (-2.5, 0.0) Å.", "barrier for hopping, in any other direction": "The route runs across the close-packed rows. On the corrected potential the route has 4 moves, of 1.2, 2.1, 2.1 and 1.2 Å, and advances by (0.0, -4.1) Å.", "barrier for exchange with a surface atom": "On the corrected potential the Co atom that is pushed out ends 4.5 Å from where the adatom was, across the close-packed rows."}, "sites_and_saddles_in_RPBE": {"lowest site": {"place": "a long bridge, in the trough", "nearest_neighbours_A": "1 Co at 2.43, 1 Co at 2.44, 2 Co at 2.52", "height_over_the_clean_slab's_outermost_atom_A": 1.41, "most_displaced_atom_of_the_slab": "Co, by 0.06 Å", "adatom's_Bader_charge_e": 1.03, "adatom's_Hirshfeld_moment_muB_along_the_top_layer's": -0.58, "change_in_the_work_function_eV": -0.93, "atoms_around_the_adatom_A": "Hf 0.00 0.00 0.00; Co -1.32 0.00 -2.04; Co 1.33 0.00 -2.04; Co 0.01 -2.09 -1.41; Co 0.01 2.09 -1.41; Co -2.49 -2.03 -1.37; Co -2.49 2.03 -1.37; Co 2.50 -2.03 -1.37; Co 2.50 2.03 -1.37"}, "saddle of the hop in the easiest direction": {"energy_over_the_lowest_site_eV": 0.074, "place": "0.5 Å from a hollow of the trough", "nearest_neighbours_A": "1 Co at 2.29, 1 Co at 2.57, 1 Co at 2.58", "height_over_the_clean_slab's_outermost_atom_A": 1.42, "most_displaced_atom_of_the_slab": "Co, by 0.18 Å", "adatom's_Bader_charge_e": 1.04, "adatom's_Hirshfeld_moment_muB_along_the_top_layer's": -0.62, "change_in_the_work_function_eV": -0.87, "adatom's_rough_share_of_the_motion_along_the_path": 0.91, "atoms_around_the_adatom_A": "Hf 0.00 0.00 0.00; Co -0.57 0.01 -2.22; Co 0.73 -2.04 -1.38; Co 0.73 2.05 -1.38; Co 2.00 0.01 -1.98; Co -1.76 -2.01 -1.36; Co -1.76 2.02 -1.36; Co -3.04 0.00 -2.00; Co 3.23 -2.04 -1.40; Co 3.23 2.05 -1.40; Co -0.53 -2.06 -3.51; Co -0.53 2.08 -3.51"}, "saddle of the hop in another direction": {"energy_over_the_lowest_site_eV": 1.193, "place": "a short bridge, on a row", "nearest_neighbours_A": "2 Co at 2.25", "height_over_the_clean_slab's_outermost_atom_A": 1.73, "most_displaced_atom_of_the_slab": "Co, by 0.11 Å", "adatom's_Bader_charge_e": 0.9, "adatom's_Hirshfeld_moment_muB_along_the_top_layer's": -0.55, "change_in_the_work_function_eV": -1.09, "adatom's_rough_share_of_the_motion_along_the_path": 0.76, "atoms_around_the_adatom_A": "Hf 0.00 0.00 0.00; Co -1.33 -0.01 -1.82; Co 1.33 -0.01 -1.81; Co 0.00 2.04 -2.26; Co 0.00 -2.05 -2.27; Co 0.00 -0.01 -3.87; Co -2.53 2.05 -2.35; Co 2.53 2.05 -2.35; Co -2.53 -2.07 -2.35; Co 2.53 -2.07 -2.35; Co -3.77 -0.01 -1.77; Co 3.77 -0.01 -1.77"}, "saddle of the exchange": {"energy_over_the_lowest_site_eV": 1.114, "nearest_neighbours_A": "2 Co at 2.42, 1 Co at 2.46, 2 Co at 2.90", "height_over_the_clean_slab's_outermost_atom_A": 1.15, "most_displaced_atom_of_the_slab": "Co, by 1.53 Å, with its neighbours 2 Co at 2.30, 1 Hf at 2.46 Å", "adatom's_Bader_charge_e": 1.11, "adatom's_Hirshfeld_moment_muB_along_the_top_layer's": -0.56, "change_in_the_work_function_eV": -0.72, "adatom's_rough_share_of_the_motion_along_the_path": 0.37, "atoms_around_the_adatom_A": "Hf 0.00 0.00 0.00; Co 1.34 0.87 -1.82; Co -1.34 0.86 -1.82; Co 0.00 -2.45 -0.18; Co 2.37 -1.29 -1.06; Co -2.37 -1.29 -1.06; Co 0.00 2.83 -1.11; Co 1.24 -1.26 -3.18; Co -1.24 -1.26 -3.18; Co 2.51 2.82 -1.12; Co -2.51 2.82 -1.12; Co 0.00 0.77 -3.95; Co -1.33 -3.38 -1.81; Co 1.32 -3.38 -1.81"}, "end of the exchange": {"nearest_neighbours_A": "2 Co at 2.57, 2 Co at 2.64, 1 Co at 2.74, 1 Co at 2.80, 1 Co at 2.81, 2 Co at 2.84", "height_over_the_clean_slab's_outermost_atom_A": 0.49, "most_displaced_atom_of_the_slab": "Co, by 2.74 Å, with its neighbours 1 Co at 2.28, 1 Co at 2.30, 1 Co at 2.32, 1 Hf at 2.74 Å", "place": "in the place of the atom that it pushed out", "adatom's_Bader_charge_e": 1.26, "adatom's_Hirshfeld_moment_muB_along_the_top_layer's": -0.5, "change_in_the_work_function_eV": -0.53, "atoms_around_the_adatom_A": "Hf 0.00 0.00 0.00; Co 1.34 1.86 -1.15; Co -1.34 1.86 -1.15; Co -2.58 -0.21 -0.49; Co 2.58 -0.21 -0.49; Co -0.04 -2.61 0.82; Co 1.31 -2.25 -1.04; Co -1.32 -2.24 -1.06; Co 1.24 -0.22 -2.54; Co -1.24 -0.21 -2.54; Co 0.00 1.84 -3.27; Co 0.00 3.72 -0.51; Co 0.00 -2.24 -3.28"}, "other site 1": {"energy_over_the_lowest_site_eV": 0.053, "place": "a hollow of the trough", "nearest_neighbours_A": "1 Co at 2.26", "height_over_the_clean_slab's_outermost_atom_A": 1.41, "most_displaced_atom_of_the_slab": "Co, by 0.23 Å", "adatom's_Bader_charge_e": 1.05, "adatom's_Hirshfeld_moment_muB_along_the_top_layer's": -0.69, "change_in_the_work_function_eV": -0.83, "atoms_around_the_adatom_A": "Hf 0.00 0.00 0.00; Co 0.05 0.00 -2.26; Co -1.20 -2.02 -1.36; Co -1.20 2.02 -1.36; Co 1.29 -2.02 -1.36; Co 1.29 2.02 -1.36; Co -2.45 0.00 -1.96; Co 2.54 0.00 -1.96; Co 0.05 2.08 -3.50; Co 0.05 -2.08 -3.50"}}, "clean_surface": {"work_function_eV": {"RPBE": 4.54, "r²SCAN+rVV10": 4.82}, "top_layer's_d_band_centre_from_the_Fermi_level_eV": {"RPBE": {"Co": -1.37}}, "largest_Hirshfeld_moment_of_an_atom_muB": {"RPBE": 1.88, "r²SCAN+rVV10": 1.96}}, "free_atom": {"moment_muB": {"RPBE": 2.0, "r²SCAN+rVV10": 2.0}}, "notes_on_the_results": {"doubts": ["The search in RPBE ended with a site or path that DFT hadn't converged and that might change a barrier."]}, "run_times": ["r²SCAN+rVV10 relaxation of a bulk metal in the DFT code (2 atoms): 14 s on 8 vCPUs (AMD EPYC).", "r²SCAN+rVV10 relaxation of a clean slab (64 atoms): 392 s on 16 vCPUs (AMD EPYC).", "RPBE relaxation of a bulk metal in the DFT code (2 atoms): 13 s on 8 vCPUs (AMD EPYC).", "RPBE relaxation of a clean slab, 2 runs (64 atoms): 38 to 169 s each on 16 vCPUs (AMD EPYC).", "search for sites and paths on the learned potential PET-OMat-S v1.0.0 (65 atoms): 51 s on 8 vCPUs (Intel Xeon).", "RPBE single points that steer the search in the DFT code, 5 runs (65 atoms): 15 to 32 s each on one H100.", "search for sites and paths on the learned potential PET-OMat-S v1.0.0, corrected to the DFT points so far, 7 runs (65 atoms): 209 to 334 s each on 8 vCPUs (AMD EPYC, Intel Xeon).", "RPBE points that settle a minimum, and its search for lower states, in the DFT code, 7 runs (65 atoms): 34 to 88 s each on one H100.", "RPBE points that settle a saddle, and its search for lower states, in the DFT code, 3 runs (65 atoms): 44 to 72 s each on one H100.", "RPBE single point of a clean slab, with the search for lower states, in the DFT code (64 atoms): 175 s on 16 vCPUs (AMD EPYC).", "RPBE states of a free atom in the DFT code (1 atoms): 27 s on 8 vCPUs (AMD EPYC).", "RPBE single points for the adatom's vibrations in the DFT code, 3 runs (65 atoms): 28 to 32 s each on one H100.", "r²SCAN+rVV10 single point of a clean slab, with the search for lower states, in the DFT code (64 atoms): 408 s on 16 vCPUs (AMD EPYC).", "r²SCAN+rVV10 states of a free atom in the DFT code (1 atoms): 101 s on 8 vCPUs (AMD EPYC).", "r²SCAN+rVV10 points that settle a minimum, and its search for lower states, in the DFT code, 2 runs (65 atoms): 41 to 44 s each on one H100.", "r²SCAN+rVV10 points that settle a saddle, and its search for lower states, in the DFT code, 3 runs (65 atoms): 72 to 185 s each on one H100."]}